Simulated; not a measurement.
{"formula": "SnF4", "space_group": "I4/mmm", "property": "point defect", "of": {"defect": "O on F's site", "site": ["F", "4c", 0, 0.5, 0]}, "method": {"name": "r²SCAN+rVV10 supercell at one k-point, searched from several starting structures in PBEsol, relaxed in VASP, given its energies by single points in our DFT code, corrected for its size, and set against HSE06's band edges", "program": "VASP 6.6.1 for the supercells' structures, with our DFT code for their energies, our DFT code for the band edges and the permittivity, and pydefect 0.10.1 for the correction", "known_error": "Twenty-four acceptors' levels were 0.26 eV from measured ones on average, and mostly too deep; formation energies were 0.5 eV off for Schottky and Frenkel pairs, nearly all in halides, and a like calculation of neutral oxygen vacancies was 0.8 eV off. All those tests but the oxygen vacancies' had VASP's energies for the supercells, and not our DFT code's. The cells weren't relaxed again in our DFT code, which would usually change the energies only slightly. A capture's relaxation and emission peak are more sensitive to that."}, "notes": ["Charges from +3 to −1 were calculated, in a supercell of 80 atoms whose images lie 11.2 Å apart. There, at one mean-value k-point, away from Γ, VASP relaxed 19 defect structures with PBEsol, and then, with r²SCAN+rVV10, the best at each charge that the defect held. A relaxation stops, often at its first step in the second functional, once it is predicted to gain under 4 meV more in the first or 8 meV in the second, and that gain is counted. One that runs out of steps may have up to 50 meV left. The size correction (after Kumagai and Oba) uses a static permittivity of 4.0 to 10.5 by axis. Of two sites it is on the one that is lowest at a charge of −1, by 1.09 eV in PBEsol. Its other charges were started only there, and on another site its levels may differ.", "The remaining notes are on the crystal's structure and ground state.", "The gap of a halide in r²SCAN+rVV10 is typically 25 to 35% too narrow, by our tests."], "caution": "Some of these results are doubtful; see the notes after them.", "structure": {"cell": {"a": 4.062, "c": 7.67}, "sites": [["Sn", "2a", 0, 0, 0], ["F", "4c", 0, 0.5, 0], ["F", "4e", 0, 0, 0.2462]], "relaxed_in": "r²SCAN+rVV10", "starting_structure": "a measured one from the Crystallography Open Database"}, "values": {"host_band_gap_eV": 5.67, "stable_charges": null, "transition_levels": [{"charges": "+2/+1", "above_valence_band_eV": null, "below_conduction_band_eV": null}, {"charges": "+1/0", "above_valence_band_eV": null, "below_conduction_band_eV": null}, {"charges": "0/-1", "above_valence_band_eV": 3.42, "below_conduction_band_eV": 2.25}], "formation_energy_with_fermi_level_at_valence_band_top_eV": {"+2": null, "+1": null, "0": 2.11, "-1": 5.53}, "formation_energy_with_fermi_level_in_mid_gap_eV": 2.11, "growth_for_these_energies": {"favours_the_defect": "most", "chemical_potentials_from_elements_at_0_K_eV": {"O": -1.1, "F": -2.43}, "in_equilibrium_with": ["O₂ gas at 1000 K and 1 bar", "solid SnO₂ from the Materials Project"]}, "unpaired_electrons": {"+2": 1, "+1": null, "0": 1, "-1": 0}, "capture_of_a_carrier": {"charge_before": -1, "captures": "hole", "zero_phonon_line_eV": 3.42, "relaxation_energy_eV": null, "mean_phonon_energy_meV": null, "huang_rhys_factor": null, "classical_barrier_to_nonradiative_capture_eV": null, "emission_peak_if_radiative_eV": null, "emission_width_at_300_K_eV": null}}, "ground_state": {"method": "r²SCAN+rVV10", "program": "our DFT code", "energy_above_hull_meV_per_atom": 0, "magnetic_order": "none"}, "notes_on_the_results": {"notes": ["Aligned by the mean electrostatic potential, HSE06's valence-band top lies 1.13 eV below r²SCAN+rVV10's, and its conduction-band bottom 0.36 eV above r²SCAN+rVV10's, whose gap is 4.18 eV with the supercell's settings. These values leave out spin–orbit coupling, which hardly changes the ground state's gap. Unless it is said below, a deep level stays put while those edges move, so its depth changes by that edge's shift.", "The formation energies and levels are from single points in our DFT code with r²SCAN+rVV10, at the same k-point, on the structures that VASP relaxed: the perfect cell's and the defect's at charges of +3, +2, +1, 0 and −1. The elements' energies are our DFT code's too, as the chemical potentials are. The structures, the spins, the orbitals that decide which states count and the relaxation that follows a capture are VASP's. So are r²SCAN's own gap and band edges above, and the energy by which the perfect crystal traps a carrier, which therefore compares only roughly with the energies here.", "At a charge of −1, it has 2 Sn at 1.89 Å, where F had 2 Sn at 2.03 Å. At a charge of 0, with one unpaired electron and 87% of the atoms' spin on one O, it has 2 Sn at 2.06 Å, where F had 2 Sn at 2.03 Å. At a charge of +2, with one unpaired electron and 64% of the atoms' spin on one O, it has 1 F at 1.36 Å, where F had 2 Sn at 2.03 Å (of which 2 Sn are now 2.41 to 2.51 Å away), and lies 0.4 Å off the site, and one F atom has moved 1.6 Å towards the defect's site.", "At a charge of −1 the defect can capture a hole from the valence-band top, which frees 3.42 eV. The energy that the atoms then give to phonons is uncertain, since before they move the captured carrier may lie partly in a band, so it isn't given, and nor is what follows from it. Any error in HSE06's gap passes into these energies. The hole is taken from its band's edge, though by this method it first traps itself in this crystal, by 1.52 eV, which would lower the zero-phonon line by as much.", "The closed shell at a charge of +1 came out unstable beside a stable open one, from whose structure it wasn't started. So a lower form or spin of it may have been missed, and its energy and levels aren't settled.", "These numbers aren't settled, and are only for information. Counted from the valence-band top, the runs put the level (+2/0) at 1.33 eV.", "F₂ and O₂ are taken as no richer than at 1000 K and 1 bar, and all else is at 0 K. With the Fermi level near enough to the valence-band top, or less than 0.14 eV below the conduction-band bottom, its energy may be below zero, and if so it would form until it had pushed the Fermi level back.", "Its structure at a charge of +1 isn't described here, and may differ by bonds that are broken or made. Only the nearest neighbours are listed, so longer bonds may be left out. HSE06 often makes so wide a gap too narrow, by a few tenths of an eV or, in the widest, by over 2 eV, so levels may lie further from one edge or both than is given, and one just inside the true gap may be missed. The edges' error also passes into the formation energies of charged states, and of those with a shallow or localised carrier.", "At one or more charges, the potentials at the distant atoms, on which the correction for the supercell's size is aligned, disagree among themselves. So that correction is unusually uncertain there, and the values that it's likeliest to spoil aren't given.", "With two or more holes, this defect may have a lower structure than the search found, since the atoms around it can then bond or move in more ways than were tried. So the values that this is likeliest to change aren't given, and the others are for the structures that were found.", "The remaining notes are on the crystal's structure and ground state.", "Learned potentials relaxed some other structures of this formula and put them higher, and DFT didn't calculate them, so one may still be lower."]}, "run_times": {"this_property": ["Our DFT code, r²SCAN single point, 2 runs (5 atoms): 4 s (128 k-points) and 6 s (600 k-points) on 4 vCPUs (AMD EPYC).", "Our DFT code, r²SCAN single point with band energies, 3 runs (5 atoms): from 4 s (7×7×7 k-mesh, bands at 4 k-points) to 7 s (128 k-points, bands at 90 k-points) on 4 vCPUs (AMD EPYC), summing to 16 s.", "Our DFT code, HSE06 single point with band energies (5 atoms, 75 k-points, bands at 1 k-point): 8 s on 16 vCPUs (AMD EPYC).", "Our DFT code, r²SCAN DFPT Γ-point phonons, permittivity and Born charges with their ground state (5 atoms, 128 k-points, further k-points of its own for the field's response): 15 s on 4 vCPUs (AMD EPYC).", "pydefect, finite-size charge corrections, 21 runs: 2 to 3 s each on 4 vCPUs (AMD EPYC), summing to 57 s.", "Our DFT code, r²SCAN+rVV10 single point, 6 runs (80 atoms, 1 k-point): from 23 s (charged cell) to 45 s (spin-polarised) on 4 vCPUs (Intel Xeon), summing to 3.2 min.", "Our DFT code, r²SCAN+rVV10 single point with band energies (5 atoms, 7×7×7 k-mesh, bands at 4 k-points): 5 s on 4 vCPUs (Intel Xeon).", "Its runs, timed or not, include those on the perfect crystal, and any on an element, but not those behind its hull of competing phases."]}}